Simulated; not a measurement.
{"formula": "LaS", "space_group": "Fm-3m", "property": "the optical frequencies, with the atoms that move in each", "method": {"name": "lattice dynamics at Γ, starting from the crystal as relaxed in rev-vdW-DF2", "program": "VASP 6.6.1", "run_in": "rev-vdW-DF2", "as_run": ["VASP calculated the vibrations at Γ from displacements in rev-vdW-DF2, for the relaxed crystal."], "in_general": "The harmonic frequencies at the zone centre of the primitive cell are calculated in the ground state's own method and magnetic order, for a metal or an insulator. They leave out the longitudinal shift, anharmonicity and the rest of the zone, so they can't show that a crystal is stable. Against 15 or more crystals' measurements, r²SCAN's and HSE06's highest frequency was typically 2 or 3% off, more if soft. Our DFT code gives the force constants, or VASP the forces on displaced atoms, from which our own scripts take them. The scripts impose the crystal's symmetry and the acoustic sum rule, and find the modes."}, "notes": ["VASP calculated the vibrations at Γ from displacements in rev-vdW-DF2, for the relaxed crystal."], "values": {"lowest_optical_vibration_at_Γ_in_cm⁻¹": 264, "highest_vibration_at_Γ_without_the_longitudinal_shift_in_cm⁻¹": 264}, "structure": {"cell": {"a": 5.85}, "sites": [["La", "4a", 0, 0, 0], ["S", "4b", 0.5, 0.5, 0.5]], "relaxed_in": "rev-vdW-DF2", "starting_structure": "a measured one from the Crystallography Open Database"}, "notes_on_the_results": {"notes": ["Optical vibrations at Γ in cm⁻¹: 264 (×3). Its kinetic energy is 81% S and 19% La.", "Each element's frequency in cm⁻¹, if one of its atoms moved in every primitive cell, all in step, with the other atoms held, as a root mean square over sites and directions: La 114 and S 238. The root mean square of all the frequencies at Γ, with the three acoustic ones as zero, is 187 cm⁻¹."]}, "run_times": {"this_calculation": ["VASP, rev-vdW-DF2 forces in one displaced cell for Γ phonons, 2 runs (2 atoms, 16×16×16 k-mesh): 94 s to 1.8 min each on 16 vCPUs."]}}